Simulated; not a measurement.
{"formula": "Na2NbOF5", "space_group": "Cm", "property": "spin–orbit splittings at the band edges", "method": {"name": "r²SCAN with spin–orbit coupling", "program": "dft", "known_error": "In our tests on 11 semiconductors with no atom heavier than tellurium, r²SCAN's split-off energies were typically 5% under the measured ones (in Carrier and Wei, arXiv:cond-mat/0403409), while its gaps are usually too narrow, and its spin splittings have had only one test against measurement (Sakano et al., arXiv:1205.3005)."}, "notes": ["The bands, and so the gap, were made self-consistent with spin–orbit coupling, with no atom moved.", "Coordinates of k are in the reciprocal axes of the conventional cell.", "The remaining notes are on the crystal's structure and ground state.", "In a wide-gap oxide of Ti, V, Nb, Ta, Mo or W, the gap in r²SCAN is typically 0 to 15% below the measured edge of absorption, by our tests."], "structure": {"cell": {"a": 5.443, "b": 9.375, "c": 4.739, "beta": 90.59}, "sites": [["Na", "4b", 0, 0.1637, 0], ["Nb", "2a", 0.4809, 0, 0.4855], ["O", "2a", 0.2188, 0, 0.2703], ["F", "2a", 0.7934, 0, 0.7472], ["F", "4b", 0.1561, 0.3504, 0.2782], ["F", "4b", 0.3622, 0.1474, 0.7462]], "relaxed_in": "r²SCAN", "starting_structure": "a calculated one from the Alexandria database"}, "values": {"r²SCAN_gap_without_the_coupling_eV": 5.0, "r²SCAN_gap_with_the_coupling_eV": 4.99, "valence_top_at": "zone-boundary point k = (0, 1, 0)", "conduction_bottom_at": "zone-boundary point k = (0, 1, 0)", "valence_spin_splitting_meV": 0, "valence_spin_splitting_coefficient_α_eV_Å": "under 0.05", "conduction_spin_splitting_meV": 0, "conduction_spin_splitting_coefficient_α_eV_Å": "under 0.05"}, "ground_state": {"method": "r²SCAN", "program": "dft", "energy_above_hull_meV_per_atom": 15, "magnetic_order": "none"}, "notes_on_the_results": {"notes": ["Without the coupling, neither edge is a threefold level that lies clear of the other bands, so no split-off energy is given.", "Spins at the valence edge: the band's two branches lie within 1 meV of each other. Near the zone-boundary point k = (0, 1, 0) they have no splitting that is linear in k, or one with a coefficient under 0.05 eV Å.", "Spins at the conduction edge: the band's two branches lie within 1 meV of each other. Near the zone-boundary point k = (0, 1, 0) they have no splitting that is linear in k, or one with a coefficient under 0.05 eV Å. The fit gives about 0.010, which is too small to be resolved here."]}, "run_times": {"this_property": ["r²SCAN+SOC single point with band energies (9 atoms, 80 k-points, with a search for the band edges over many further k-points): 18 s on 16 vCPUs (Intel Xeon)."]}}